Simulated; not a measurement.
{"formula": "AgBi2InS5", "space_group": "Cmc2_1", "property": "Seebeck coefficient against doping and temperature", "of": {"carriers": "electrons"}, "method": {"name": "Boltzmann equation at a constant relaxation time, on r²SCAN's bands with spin–orbit coupling", "program": "The DFT code and BoltzTraP2 26.3.1", "known_error": "In our tests on 18 doped crystals with gaps under 1 eV in r²SCAN, it missed 76 measured coefficients by 24 μV/K in the median, and nine in ten by under 100. Our checks add no k-points between the lines that a note describes, so a value can occasionally be off by several times what they show, above all where many bands cross near an edge, as in a supercell."}, "notes": ["Each mass is that of one parabolic band with as many electrons and the same conductivity or Seebeck coefficient. Those are of the electrons alone, and count the undoped crystal's own among them.", "The values without an axis are for grains of all orientations side by side.", "While one sign of carrier conducts, the coefficient depends on how the relaxation time changes with energy, and not on its length. The second set of values has scattering in proportion to the density of states, which in doped crystals missed measurements by more, nearly always falling short, and sometimes had the wrong sign.", "Doping only moves the Fermi level in the static crystal's bands, which is crude at 10²¹ per cm³. Phonon drag and polarons are left out, and whether the crystal can be so doped or so heated isn't calculated.", "The remaining notes are on the crystal's structure and ground state.", "r²SCAN puts Cu's and Ag's filled d levels too high, so such a compound's gap is typically 0.6 to 1.1 eV too narrow, and can close.", "With spin–orbit coupling a gap in r²SCAN is usually too narrow, so it needn't be nearer the real one than the gap without."], "caution": "Some of these results are doubtful; see the notes after them.", "values": {"net_doping_per_cm3": [1e+18, 1e+19, 1e+20, 1e+21], "seebeck_coefficient_microvolt_per_K": {"300 K": [-478, -284, -116, -53], "600 K": [-588, -391, -208, -85], "900 K": [-494, -459, -270, -110]}, "seebeck_coefficient_with_scattering_by_density_of_states_microvolt_per_K": {"300 K": [-424, -230, -63, 9], "600 K": [-510, -313, -125, 0], "900 K": [-483, -372, -180, -25]}, "seebeck_coefficient_by_axis_microvolt_per_K": {"a": {"300 K": [-484, -289, -121, -48], "600 K": [-595, -398, -214, -81], "900 K": [-473, -461, -272, -106]}, "b": {"300 K": [-449, -255, -101, -106], "600 K": [-591, -396, -226, -123], "900 K": [-571, -486, -300, -138]}, "c": {"300 K": [-474, -279, -101, null], "600 K": [-557, -360, -170, null], "900 K": [-564, -428, -238, null]}}, "conductivity_over_relaxation_time_1e18_per_ohm_m_s": {"300 K": [0.038, 0.38, 3.4, 19], "600 K": [0.03, 0.3, 2.7, 17], "900 K": [0.029, 0.22, 2.1, 14]}, "conductivity_over_relaxation_time_by_axis_1e18_per_ohm_m_s": {"a": {"300 K": [0.081, 0.8, 7.5, 47], "600 K": [0.067, 0.66, 6.2, 40], "900 K": [0.068, 0.51, 4.8, 34]}, "b": {"300 K": [0.012, 0.11, 0.81, 6.6], "600 K": [0.0079, 0.078, 0.69, 6.0], "900 K": [0.0081, 0.063, 0.6, 5.2]}, "c": {"300 K": [0.022, 0.22, 1.9, null], "600 K": [0.015, 0.15, 1.3, null], "900 K": [0.012, 0.095, 0.86, null]}}, "undoped_seebeck_coefficient_microvolt_per_K": {"600 K": -215, "900 K": -112}, "undoped_seebeck_coefficient_with_scattering_by_density_of_states_microvolt_per_K": {"600 K": -523, "900 K": -278}, "undoped_seebeck_coefficient_by_axis_microvolt_per_K": {"a": {"600 K": -143, "900 K": -52}, "b": {"600 K": -289, "900 K": -295}, "c": {"600 K": -612, "900 K": -439}}, "undoped_conductivity_over_relaxation_time_1e18_per_ohm_m_s": {"600 K": 0.00045, "900 K": 0.018}, "undoped_conductivity_over_relaxation_time_by_axis_1e18_per_ohm_m_s": {"a": {"600 K": 0.0011, "900 K": 0.044}, "b": {"600 K": 0.00011, "900 K": 0.0044}, "c": {"600 K": 0.00017, "900 K": 0.0056}}, "undoped_carriers_of_each_sign_per_cm3": {"600 K": 9400000000000000.0, "900 K": 4.8e+17}, "fermi_level_above_the_conduction_band_bottom_eV": {"300 K": [-0.08, -0.02, 0.07, 0.25], "600 K": [-0.22, -0.1, 0.03, 0.22], "900 K": [-0.39, -0.23, -0.04, 0.19]}, "conductivity_mass_in_electron_masses": {"300 K": [0.74, 0.75, 0.82, 1.5], "600 K": [0.94, 0.95, 1.0, 1.7], "900 K": [1.3, 1.3, 1.4, 2.0]}, "seebeck_mass_in_electron_masses": {"300 K": [0.89, 0.89, 0.93, 1.8], "600 K": [1.0, 1.0, 1.1, 1.5], "900 K": [1.2, 1.2, 1.2, 1.3]}, "highest_power_factor_over_relaxation_time_1e10_W_per_m_K2_s": {"300 K": 5.5, "600 K": 14, "900 K": 20}, "doping_at_that_power_factor_per_cm3": {"300 K": 1e+21, "600 K": 4e+20, "900 K": 4e+20}, "seebeck_coefficient_at_that_power_factor_microvolt_per_K": {"300 K": -53, "600 K": -123, "900 K": -164}, "with_a_coefficient_of_at_least_100_microvolt_per_K": {"highest_power_factor_over_relaxation_time_1e10_W_per_m_K2_s": {"300 K": 4.7}, "doping_at_that_power_factor_per_cm3": {"300 K": 7e+19}, "seebeck_coefficient_at_that_power_factor_microvolt_per_K": {"300 K": -142}}, "gap_of_these_bands_eV": 0.97}, "structure": {"cell": {"a": 3.923, "b": 17.691, "c": 12.714}, "sites": [["Ag", "4a", 0, 0.0124, 0], ["Bi", "4a", 0, 0.347, 0.2778], ["Bi", "4a", 0, 0.4047, 0.7338], ["In", "4a", 0, 0.2937, 0.9828], ["S", "4a", 0, 0.0033, 0.6972], ["S", "4a", 0, 0.1453, 0.924], ["S", "4a", 0, 0.2064, 0.329], ["S", "4a", 0, 0.2192, 0.6136], ["S", "4a", 0, 0.4347, 0.9328]], "relaxed_in": "r²SCAN", "starting_structure": "a calculated one from the Alexandria database"}, "ground_state": {"method": "r²SCAN", "program": "dft", "energy_above_hull_meV_per_atom": 46, "magnetic_order": "none"}, "notes_on_the_results": {"notes": ["The undoped crystal's own electrons and holes change the coefficient by 10 μV/K or more up to 10¹⁸ per cm³ at 900 K, and the second set's often at heavier doping and lower temperature too. Those values hang on the gap, and on giving electrons and holes the same relaxation time. r²SCAN usually makes a gap too narrow. HSE06 gives these bands a gap of 1.51 eV.", "The bands have a gap of 0.97 eV, against a gap of 1.31 eV without spin–orbit coupling.", "The sums count the calculated bands' states within 1.2 eV of the band edges, with BoltzTraP2's limit on the Fermi function's argument (fd._FD_XMAX) set to 60. For the second set, our script finds the mean squared velocity at each energy in bins of 0.005 meV, on up to eight randomly shifted k-meshes.", "BoltzTraP2 interpolated the bands from 245 k-points that symmetry leaves distinct, and misses further points near the edges by about 2 meV. The crystal's lattice planes lie up to 12.7 Å apart, so each k-point near a band edge was put on a line of 12 across the zone, at right angles to those planes. As a check, the sums were repeated with lines of half as many, and with a Fourier series that is smoother from one line to the next, each time with other random shifts. That changes the given tables of Seebeck coefficients and conductivities by 3% or less, with a coefficient's size taken as at least 86 μV/K and at most 500. Any that it changes by over 5%, or doesn't give, is null, as is an axis's coefficient wherever its conductivity is. So is any mass or power factor that rests on one, or itself changes by over 10%, or whose best doping isn't settled.", "The undoped values hang on the gap, and the coefficient above all on the assumption that electrons and holes have the same relaxation time. At 600 K they hold only for a perfect crystal, since a real one's defects can outnumber so few carriers. At 300 K so few carriers cross the gap that they aren't given.", "The highest power factor is sought among the dopings of 10¹⁷ to 10²¹ per cm³ that give the coefficient the carriers' own sign, and leave the Fermi level within 0.5 eV of the gap. At 300 K it is still rising at one of those limits. At 300 K its coefficient is under 100 μV/K in size, so the carriers' own conduction of heat would leave a poor thermoelectric."]}, "run_times": {"this_property": ["r²SCAN+SOC single point with band energies, 3 runs (18 atoms, 24 k-points): from 45 s (bands at 58 k-points) to 1.9 min (bands at 65 k-points) on 16 vCPUs, summing to 3.6 min.", "r²SCAN+SOC single point with band energies (18 atoms, 24 k-points, bands at 124 k-points): 2.1 min on 16 vCPUs (Intel Xeon).", "BoltzTraP2, band interpolation and Boltzmann transport, 3 runs (18 atoms, 28 bands): from 20 s (245 irreducible k-points) to 26 s (191 irreducible k-points) on 4 vCPUs (AMD EPYC), summing to 69 s.", "Together these used 96 vCPU-minutes."]}}